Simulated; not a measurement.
{"formula": "TaVGeC", "space_group": "P-6m2", "property": "electric field gradients and quadrupole couplings", "method": {"name": "r²SCAN", "program": "dft", "known_error": "In our tests on 74 crystals, 83 quadrupole couplings of various elements lay typically 10% from the measured ones, and within 25% four times in five, though small ones can be far off."}, "notes": ["The gradients are for atoms at rest. Vzz is the tensor's principal value of largest size. A coupling is the size of eQVzz/h, for the isotope's tabulated quadrupole moment Q (Stone, IAEA, INDC(NDS)-0833, 2021). A site's number counts its element's sites in the structure's order.", "Spin–orbit coupling is left out, which can move the gradients at and beside Ta. In our tests it moved some heavy elements' by next to nothing, and Bi's in Bi₂Se₃ by over half."], "caution": "Some of these results are doubtful; see the notes after them.", "structure": {"cell": {"a": 3.137, "c": 12.2}, "sites": [["Ta", "2g", 0, 0, 0.3338], ["V", "2h", "1/3", "2/3", 0.1528], ["Ge", "1a", 0, 0, 0], ["Ge", "1d", "1/3", "2/3", 0.5], ["C", "2i", "2/3", "1/3", 0.235]], "relaxed_in": "r²SCAN", "starting_structure": "a calculated one from the Open Quantum Materials Database"}, "values": {"sites": {"Ta": {"Vzz_1e21_V_per_m2": 5.08, "asymmetry": 0.0, "isotope": "181Ta", "quadrupole_coupling_size_MHz": 389, "highest_NQR_line_MHz": 83.4}, "V": {"Vzz_1e21_V_per_m2": -0.46, "asymmetry": 0.0, "Vzz_axis": "along c", "isotope": "51V", "quadrupole_coupling_size_MHz": 0.579, "highest_NQR_line_MHz": 0.124}, "Ge1": {"Vzz_1e21_V_per_m2": -15.3, "asymmetry": 0.0, "isotope": "73Ge", "quadrupole_coupling_size_MHz": 72.5, "highest_NQR_line_MHz": 12.1}, "Ge2": {"Vzz_1e21_V_per_m2": -13.5, "asymmetry": 0.0, "isotope": "73Ge", "quadrupole_coupling_size_MHz": 64.1, "highest_NQR_line_MHz": 10.7}, "C": {"Vzz_1e21_V_per_m2": 0.14, "asymmetry": 0.0}}}, "ground_state": {"method": "r²SCAN", "program": "dft", "energy_above_hull_meV_per_atom": 30, "magnetic_order": "none"}, "notes_on_the_results": {"notes": ["By Löwdin's projections, V's d orbitals hold 3.91 electrons, and dxy + dx²−y² − (dxz + dyz)/2 − dz² is −0.08, with z along the axis of Vzz. These counts move charge from anions to cations, so they compare only between sites with like neighbours, and to about 0.03 electron. A positive imbalance makes Vzz more positive, but uneven p orbitals, which aren't counted, often outweigh it.", "At Ta, Ge1, Ge2 and C, a coarser mesh of k-points may change the gradient by up to a quarter, or by 0.04 × 10²¹ V/m² where it is small."]}, "run_times": {"this_property": ["r²SCAN single point with electric field gradients (8 atoms, 4,732 k-points): 25 s on 16 vCPUs (Intel Xeon).", "r²SCAN single point with electric field gradients (8 atoms, 2,400 k-points): 28 s on 4 vCPUs (AMD EPYC).", "r²SCAN single point (8 atoms, 1,024 k-points): 55 s on 4 vCPUs (Intel Xeon).", "Together these used 12 vCPU-minutes."]}}